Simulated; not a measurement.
{"formula": "Mg4Ta2O9", "space_group": "P-3c1", "property": "relaxed structure and ground state", "method": {"name": "B3LYP", "program": "dft", "in_general": "The crystal is relaxed with density functional theory in a plane-wave PAW code, using B3LYP, a hybrid functional that was fitted to molecules, with a fifth of exact exchange, with spin. DFT starts from a learned potential's guess (PET-MAD or PET-OMat) where that lies near the starting structure, and from the starting structure too where the guess goes far. A few collinear magnetic orders are tried wherever a moment survives, and the relaxation keeps the starting symmetry unless such an order lowers it. All this is at 0 K, for perfectly ordered crystals, without zero-point energy, spin–orbit coupling, a Hubbard U or long-range dispersion forces. Here r²SCAN relaxes each crystal first and searches its magnetic orders. B3LYP then relaxes it again on a coarser k-mesh, and its energy is corrected to the usual mesh by the change that r²SCAN shows between the two. In HSE06, where we tested it, that leaves an error of about 2 meV per atom in an insulator, and up to 20 in a metal. Where both functionals give a crystal no moments and a gap of over 0.15 eV, and r²SCAN shows that the coarser mesh displaces its structure, that is corrected in the same way."}, "values": {"volume_Å3_per_atom": 10.98, "density_g_per_cm3": 6.08, "formation_energy_eV_per_atom": -3.144, "band_gap_eV": 6.26, "least_direct_gap_eV": 6.26, "magnetic_order": "none"}, "structure": {"cell": {"a": 5.184, "c": 14.155}, "sites": [["Mg", "4d", "1/3", "2/3", 0.0159], ["Mg", "4d", "1/3", "2/3", 0.3084], ["Ta", "4c", 0, 0, 0.1426], ["O", "6f", 0.2883, 0, 0.25], ["O", "12g", 0.0282, 0.345, 0.9153]], "relaxed_in": "B3LYP", "starting_structure": "a measured one from the Crystallography Open Database", "before_relaxation": {"space_group": "P-3c1", "cell": {"a": 5.165, "c": 14.046}, "sites": [["Mg", "4d", "1/3", "2/3", 0.0164], ["Mg", "4d", "1/3", "2/3", 0.3085], ["Ta", "4c", 0, 0, 0.1426], ["O", "6f", 0.29, 0, 0.25], ["O", "12g", 0.033, 0.351, 0.914]]}}, "measured": ["Measured at an unlisted temperature: a = 5.165 Å and c = 14.046 Å (Halle and Müller-Buschbaum, Zeitschrift für anorganische und allgemeine Chemie, 1988; COD 2002422). The relaxed volume is 1.5% larger. In the measured cell, the relaxed fractional coordinates put every atom within 0.04 Å of its measured place."], "notes_on_the_results": {"notes": ["Relaxed Mg₄Ta₂O₉: space group P-3c1, 30 atoms in the primitive cell, 10.98 Å³ per atom, 6.08 g/cm³", "Neighbours: Mg1 has 6 O (3 at 2.09 and 3 at 2.16 Å) [MgO₆ octahedron, angles 81 to 100°]. Mg2 has 6 O (3 at 2.03 and 3 at 2.22 Å) [MgO₆ octahedron, angles 79 to 105°]. Ta has 6 O (3 at 1.91 and 3 at 2.13 Å) [TaO₆ octahedron, uneven bonds, angles 75 to 103°]. O1 has 2 Mg at 2.03 Å and 2 Ta at 2.13 Å. O2 has 1 Ta at 1.91 Å and 3 Mg (1 at 2.09, 1 at 2.16 and 1 at 2.22 Å). The shortest Mg–Mg distance is 2.94 Å, Ta–Ta 3.04 Å and Mg–Ta 3.07 Å.", "Formation energy: −3.144 eV per atom, from hcp Mg (space group P6_3/mmc), bcc Ta (space group Im-3m) and O₂ molecules.", "Magnetism: no moments.", "r²SCAN had relaxed the crystal to 10.76 Å³ per atom.", "Band gap (B3LYP): 6.26 eV, direct, at Γ. On this structure r²SCAN's gap is 4.83 eV, and direct."]}, "run_times": {"this_calculation": ["r²SCAN single point, 2 runs (30 atoms): 3 s (9 k-points) and 45 s (36 k-points, spin-polarised) on 4 vCPUs.", "r²SCAN single point, 2 runs (30 atoms, 144 k-points): 6 to 10 s each on 16 vCPUs (AMD EPYC).", "r²SCAN relaxation (30 atoms, 36 k-points, 5 steps): 24 s on 16 vCPUs (AMD EPYC).", "B3LYP relaxation (30 atoms, 9 k-points, 9 steps): 1.9 min on 16 vCPUs (AMD EPYC).", "r²SCAN single point with band energies (30 atoms, 36 k-points, bands at 48 k-points): 9 s on 16 vCPUs (AMD EPYC).", "r²SCAN single point with band energies (30 atoms, 36 k-points, bands at 16 k-points): 11 s on 4 vCPUs (AMD EPYC).", "B3LYP single point with band energies (30 atoms, 36 k-points, bands at 1 k-point): 2.3 min on 16 vCPUs (Intel Xeon).", "Together these used 83 vCPU-minutes."]}}